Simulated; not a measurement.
{"series": "Ions by the loss of X from Ga(thf)X3, in the gas", "what_changes": "the ligand X", "about": "These values are gathered from the members' own records, and the series may have further members that aren't given here. A pair of members is compared in the methods that have both. The methods disagree on it if two put it in opposite orders, each by more than any stated margin, and it's otherwise too close to tell if one is within that margin. Signs are counted likewise. A percentage is null where the mean size is within the margin. Agreement between methods doesn't show that they're right.", "quantities": [{"quantity": "the threshold at 0 K of dissociative attachment, with the electron on what is lost, in eV", "methods_and_checks": ["A threshold is the least energy that an electron has to bring for the parts at rest, with no barrier or resonance calculated, and a negative one means that the step gives out energy. Single points in PySCF, in a triple-zeta basis with diffuse functions (quadruple zeta for CCSD(T)), on ωB97X-D3(BJ) structures, with a shared spin–orbit shift and, unless the value is vertical, zero-point energy. A member may never have been made. Each ion has the lowest form that any start reached. Other isomers weren't searched for, and may lie lower. Thresholds of attachment aren't checked against measurements."], "members": [{"member": "e⁻ + GaH3(thf) → GaH2(thf) + H⁻ (X = H)", "ωB97M-V": 2.77, "PBE0-D3(BJ)": 2.81, "r²SCAN-D4": 2.76, "B2GP-PLYP-D3(BJ)": 2.98, "CCSD(T)": 2.85}, {"member": "e⁻ + GaMe3(thf) → GaMe2(thf) + CH3⁻ (X = Me)", "ωB97M-V": 3.35, "PBE0-D3(BJ)": 3.35, "r²SCAN-D4": 3.26, "B2GP-PLYP-D3(BJ)": 3.4}, {"member": "e⁻ + GaF3(thf) → GaF2(thf) + F⁻ (X = F)", "ωB97M-V": 2.22, "PBE0-D3(BJ)": 2.21, "r²SCAN-D4": 2.22, "B2GP-PLYP-D3(BJ)": 2.28}, {"member": "e⁻ + GaCl3(thf) → GaCl2(thf) + Cl⁻ (X = Cl)", "ωB97M-V": 0.91, "PBE0-D3(BJ)": 0.89, "r²SCAN-D4": 0.87, "B2GP-PLYP-D3(BJ)": 1.0}, {"member": "e⁻ + GaBr3(thf) → GaBr2(thf) + Br⁻ (X = Br)", "ωB97M-V": 0.53, "PBE0-D3(BJ)": 0.52, "r²SCAN-D4": 0.48, "B2GP-PLYP-D3(BJ)": 0.65}], "agreement": {"margin": 0.05, "all methods": {"on_each_member's_sign": {"agree": 5, "disagree": 0}, "on_each_pair's_order": {"agree": 10, "disagree": 0}}, "PBE0-D3(BJ) against ωB97M-V": {"on_each_member's_sign": {"agree": 5, "disagree": 0}, "on_each_pair's_order": {"agree": 10, "disagree": 0}, "mean_difference": 0.0, "mean_absolute_difference_as_percent_of_the_mean_size": 0.8, "mean_absolute_difference_in_changes_between_members_as_percent_of_their_mean_size": 1.7}, "r²SCAN-D4 against ωB97M-V": {"on_each_member's_sign": {"agree": 5, "disagree": 0}, "on_each_pair's_order": {"agree": 10, "disagree": 0}, "mean_difference": -0.038, "mean_absolute_difference_as_percent_of_the_mean_size": 1.9, "mean_absolute_difference_in_changes_between_members_as_percent_of_their_mean_size": 2.9}, "B2GP-PLYP-D3(BJ) against ωB97M-V": {"on_each_member's_sign": {"agree": 5, "disagree": 0}, "on_each_pair's_order": {"agree": 10, "disagree": 0}, "mean_difference": 0.106, "mean_absolute_difference_as_percent_of_the_mean_size": 5.4, "mean_absolute_difference_in_changes_between_members_as_percent_of_their_mean_size": 5.1}}}, {"quantity": "the threshold at 0 K of dissociative ionisation, in eV", "methods_and_checks": ["A threshold is the least energy that an electron has to bring for the parts at rest, with no barrier or resonance calculated, and a negative one means that the step gives out energy. Single points in PySCF, in a triple-zeta basis with diffuse functions (quadruple zeta for CCSD(T)), on ωB97X-D3(BJ) structures, with a shared spin–orbit shift and, unless the value is vertical, zero-point energy. A member may never have been made. Each ion has the lowest form that any start reached. Other isomers weren't searched for, and may lie lower. The check that follows covers only the members that are marked as within it. On 16 measured thresholds of dissociative ionisation (of halomethanes, three hydrides and three carbonyls), ωB97M-V is off by a mean of 0.25 eV (2.1%), which passes the limit of 3% that was set beforehand, as do its trends."], "members": [{"member": "e⁻ + GaH3(thf) → GaH2(thf)⁺ + H + 2 e⁻ (X = H)", "ωB97M-V": 8.72, "PBE0-D3(BJ)": 8.64, "r²SCAN-D4": 8.76, "B2GP-PLYP-D3(BJ)": 8.6, "CCSD(T)": 8.77}, {"member": "e⁻ + GaMe3(thf) → GaMe2(thf)⁺ + CH3 + 2 e⁻ (X = Me)", "ωB97M-V": 7.99, "PBE0-D3(BJ)": 7.88, "r²SCAN-D4": 7.81, "B2GP-PLYP-D3(BJ)": 7.88}, {"member": "e⁻ + GaF3(thf) → GaF2(thf)⁺ + F + 2 e⁻ (X = F)", "ωB97M-V": 12.34, "PBE0-D3(BJ)": 12.21, "r²SCAN-D4": 12.38, "B2GP-PLYP-D3(BJ)": 12.33}, {"member": "e⁻ + GaCl3(thf) → GaCl2(thf)⁺ + Cl + 2 e⁻ (X = Cl)", "ωB97M-V": 10.8, "PBE0-D3(BJ)": 10.75, "r²SCAN-D4": 10.83, "B2GP-PLYP-D3(BJ)": 10.74}, {"member": "e⁻ + GaBr3(thf) → GaBr2(thf)⁺ + Br + 2 e⁻ (X = Br)", "ωB97M-V": 9.97, "PBE0-D3(BJ)": 10.02, "r²SCAN-D4": 10.09, "B2GP-PLYP-D3(BJ)": 10.0}], "agreement": {"margin": 0.05, "all methods": {"on_each_member's_sign": {"agree": 5, "disagree": 0}, "on_each_pair's_order": {"agree": 10, "disagree": 0}}, "PBE0-D3(BJ) against ωB97M-V": {"on_each_member's_sign": {"agree": 5, "disagree": 0}, "on_each_pair's_order": {"agree": 10, "disagree": 0}, "mean_difference": -0.064, "mean_absolute_difference_as_percent_of_the_mean_size": 0.8, "mean_absolute_difference_in_changes_between_members_as_percent_of_their_mean_size": 3.9}, "r²SCAN-D4 against ωB97M-V": {"on_each_member's_sign": {"agree": 5, "disagree": 0}, "on_each_pair's_order": {"agree": 10, "disagree": 0}, "mean_difference": 0.01, "mean_absolute_difference_as_percent_of_the_mean_size": 0.8, "mean_absolute_difference_in_changes_between_members_as_percent_of_their_mean_size": 5.7}, "B2GP-PLYP-D3(BJ) against ωB97M-V": {"on_each_member's_sign": {"agree": 5, "disagree": 0}, "on_each_pair's_order": {"agree": 10, "disagree": 0}, "mean_difference": -0.054, "mean_absolute_difference_as_percent_of_the_mean_size": 0.7, "mean_absolute_difference_in_changes_between_members_as_percent_of_their_mean_size": 3.7}}}, {"quantity": "the threshold at 0 K of dissociative attachment, with the electron on what remains, in eV", "methods_and_checks": ["A threshold is the least energy that an electron has to bring for the parts at rest, with no barrier or resonance calculated, and a negative one means that the step gives out energy. Single points in PySCF, in a triple-zeta basis with diffuse functions (quadruple zeta for CCSD(T)), on ωB97X-D3(BJ) structures, with a shared spin–orbit shift and, unless the value is vertical, zero-point energy. A member may never have been made. Each ion has the lowest form that any start reached. Other isomers weren't searched for, and may lie lower. Thresholds of attachment aren't checked against measurements."], "members": [{"member": "e⁻ + GaH3(thf) → GaH2(thf)⁻ (as loosely held pieces) + H (X = H)", "note": "GaH2(thf)⁻ has 1 stretched or broken Ga–O bond (4.78 Å). Without the long bond, its pieces are GaH2 (Hirshfeld charge -0.87) and C4H8O (Hirshfeld charge -0.13). So this value isn't comparable with an intact ion's.", "ωB97M-V": 2.61, "PBE0-D3(BJ)": 2.53, "r²SCAN-D4": 2.65, "B2GP-PLYP-D3(BJ)": 2.72, "CCSD(T)": 2.68}, {"member": "e⁻ + GaMe3(thf) → GaMe2(thf)⁻ (as loosely held pieces) + CH3 (X = Me)", "note": "GaMe2(thf)⁻ has 1 stretched or broken Ga–O bond (4.64 Å). Without the long bond, its pieces are C2H6Ga (Hirshfeld charge -0.92) and C4H8O (Hirshfeld charge -0.07). So this value isn't comparable with an intact ion's.", "ωB97M-V": 2.61, "PBE0-D3(BJ)": 2.55, "r²SCAN-D4": 2.46, "B2GP-PLYP-D3(BJ)": 2.66}, {"member": "e⁻ + GaF3(thf) → GaF2(thf)⁻ (as loosely held pieces) + F (X = F)", "note": "GaF2(thf)⁻ has 1 stretched or broken Ga–O bond (5.36 Å). Without the long bond, its pieces are GaF2 (Hirshfeld charge -0.86) and C4H8O (Hirshfeld charge -0.14). So this value isn't comparable with an intact ion's.", "ωB97M-V": 3.15, "PBE0-D3(BJ)": 3.13, "r²SCAN-D4": 3.3, "B2GP-PLYP-D3(BJ)": 3.39}, {"member": "e⁻ + GaCl3(thf) → GaCl2(thf)⁻ (as loosely held pieces) + Cl (X = Cl)", "note": "GaCl2(thf)⁻ has 1 stretched or broken Ga–O bond (5.85 Å). Without the long bond, its pieces are GaCl2 (Hirshfeld charge -0.85) and C4H8O (Hirshfeld charge -0.15). So this value isn't comparable with an intact ion's.", "ωB97M-V": 1.86, "PBE0-D3(BJ)": 1.9, "r²SCAN-D4": 2.01, "B2GP-PLYP-D3(BJ)": 2.02}, {"member": "e⁻ + GaBr3(thf) → GaBr2(thf)⁻ (as loosely held pieces) + Br (X = Br)", "note": "GaBr2(thf)⁻ has 1 stretched or broken Ga–O bond (2.76 Å). Without the long bond, its pieces are GaBr2 (Hirshfeld charge -0.90) and C4H8O (Hirshfeld charge -0.10). So this value isn't comparable with an intact ion's.", "ωB97M-V": 1.06, "PBE0-D3(BJ)": 1.2, "r²SCAN-D4": 1.31, "B2GP-PLYP-D3(BJ)": 1.3}], "agreement": {"margin": 0.05, "all methods": {"on_each_member's_sign": {"agree": 5, "disagree": 0}, "on_each_pair's_order": {"agree": 9, "disagree": 0, "too_close_to_tell": 1}}, "PBE0-D3(BJ) against ωB97M-V": {"on_each_member's_sign": {"agree": 5, "disagree": 0}, "on_each_pair's_order": {"agree": 9, "disagree": 0, "too_close_to_tell": 1}, "mean_difference": 0.004, "mean_absolute_difference_as_percent_of_the_mean_size": 3.0, "mean_absolute_difference_in_changes_between_members_as_percent_of_their_mean_size": 11.0}, "r²SCAN-D4 against ωB97M-V": {"on_each_member's_sign": {"agree": 5, "disagree": 0}, "on_each_pair's_order": {"agree": 9, "disagree": 0, "too_close_to_tell": 1}, "mean_difference": 0.088, "mean_absolute_difference_as_percent_of_the_mean_size": 6.6, "mean_absolute_difference_in_changes_between_members_as_percent_of_their_mean_size": 18.5}, "B2GP-PLYP-D3(BJ) against ωB97M-V": {"on_each_member's_sign": {"agree": 5, "disagree": 0}, "on_each_pair's_order": {"agree": 9, "disagree": 0, "too_close_to_tell": 1}, "mean_difference": 0.16, "mean_absolute_difference_as_percent_of_the_mean_size": 7.1, "mean_absolute_difference_in_changes_between_members_as_percent_of_their_mean_size": 10.3}}}]}